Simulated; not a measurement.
{"formula": "LiMn2O2(PO4)2", "space_group": "P1", "property": "electric field gradients and quadrupole couplings", "method": {"name": "r²SCAN+U (U = 1.7 eV on Mn)", "program": "dft", "known_error": "In our tests on 74 crystals, none a known magnet or with a U, 83 quadrupole couplings lay typically 10% from the measured ones, but small ones can be far off, and in four salts with nearly degenerate d orbitals Fe's Mössbauer splittings were mostly 1.6 to 3 times too large."}, "notes": ["The gradients are for atoms at rest. Vzz is the tensor's principal value of largest size. A coupling is the size of eQVzz/h, for the isotope's tabulated quadrupole moment Q (Stone, IAEA, INDC(NDS)-0833, 2021). A site's number counts its element's sites in the structure's order.", "The gradients are those of the magnetic state, whose order, uneven filling of the orbitals or slight distortion can give a site a gradient or an asymmetry that the structure's symmetry forbids. Where it makes a site's atoms differ, the largest is given. An NQR line leaves out the hyperfine field of that order, which would split it.", "The remaining notes are on the crystal's structure and ground state.", "In our tests on oxides, the gap in r²SCAN with a U missed measured ones by 0.5 eV on average, and was about as often too wide as too narrow.", "r²SCAN+U can choose the wrong magnetic order, or give one to a crystal that really has none."], "caution": "Some of these results are doubtful; see the notes after them.", "structure": {"cell": {"a": 5.07, "b": 5.157, "c": 6.896, "alpha": 106.83, "beta": 107.92, "gamma": 98.84}, "sites": [["Li", "1a", 0, 0, 0], ["Mn", "1a", 0.7361, 0.3673, 0.7988], ["Mn", "1a", 0.7399, 0.3724, 0.2909], ["P", "1a", 0.0603, 0.0167, 0.5546], ["P", "1a", 0.4159, 0.7201, 0.0349], ["O", "1a", 0.0379, 0.7046, 0.4502], ["O", "1a", 0.1033, 0.6087, 0.8695], ["O", "1a", 0.367, 0.1499, 0.7241], ["O", "1a", 0.4306, 0.0316, 0.1467], ["O", "1a", 0.4718, 0.5667, 0.1963], ["O", "1a", 0.6256, 0.4211, 0.5314], ["O", "1a", 0.6331, 0.7036, 0.9199], ["O", "1a", 0.8495, 0.3184, 0.0581], ["O", "1a", 0.8566, 0.0449, 0.6833], ["O", "1a", 0.9908, 0.1515, 0.3801]], "relaxed_in": "r²SCAN+U (U = 1.7 eV on Mn)", "starting_structure": "a calculated one from the Alexandria database"}, "values": {"sites": {"Li": {"Vzz_1e21_V_per_m2": 0.133, "asymmetry": 0.34, "isotope": "7Li", "quadrupole_coupling_size_MHz": 0.128, "highest_NQR_line_MHz": 0.065}, "Mn1": {"Vzz_1e21_V_per_m2": -5.35, "asymmetry": 0.24, "Vzz_axis": "towards a neighbouring O", "isotope": "55Mn", "quadrupole_coupling_size_MHz": 42.7, "highest_NQR_line_MHz": 12.7}, "Mn2": {"Vzz_1e21_V_per_m2": -4.38, "asymmetry": 0.09, "Vzz_axis": "towards a neighbouring O", "isotope": "55Mn", "quadrupole_coupling_size_MHz": 35.0, "highest_NQR_line_MHz": 10.5}, "P1": {"Vzz_1e21_V_per_m2": 0.88, "asymmetry": 0.91}, "P2": {"Vzz_1e21_V_per_m2": -1.09, "asymmetry": 0.95}, "O1": {"Vzz_1e21_V_per_m2": 11.1, "asymmetry": 0.44, "isotope": "17O", "quadrupole_coupling_size_MHz": 6.89, "highest_NQR_line_MHz": 2.0}, "O2": {"Vzz_1e21_V_per_m2": 11.3, "asymmetry": 0.21, "isotope": "17O", "quadrupole_coupling_size_MHz": 6.97, "highest_NQR_line_MHz": 2.07}, "O3": {"Vzz_1e21_V_per_m2": 11.9, "asymmetry": 0.26, "isotope": "17O", "quadrupole_coupling_size_MHz": 7.35, "highest_NQR_line_MHz": 2.18}, "O4": {"Vzz_1e21_V_per_m2": 10.3, "asymmetry": 0.54, "isotope": "17O", "quadrupole_coupling_size_MHz": 6.36, "highest_NQR_line_MHz": 1.82}, "O5": {"Vzz_1e21_V_per_m2": 11.0, "asymmetry": 0.33, "isotope": "17O", "quadrupole_coupling_size_MHz": 6.82, "highest_NQR_line_MHz": 2.0}, "O6": {"Vzz_1e21_V_per_m2": 18.4, "asymmetry": 0.77, "isotope": "17O", "quadrupole_coupling_size_MHz": 11.4, "highest_NQR_line_MHz": 3.13}, "O7": {"Vzz_1e21_V_per_m2": 9.88, "asymmetry": 0.72, "isotope": "17O", "quadrupole_coupling_size_MHz": 6.12, "highest_NQR_line_MHz": 1.7}, "O8": {"Vzz_1e21_V_per_m2": 9.47, "asymmetry": 0.52, "isotope": "17O", "quadrupole_coupling_size_MHz": 5.86, "highest_NQR_line_MHz": 1.68}, "O9": {"Vzz_1e21_V_per_m2": 10.1, "asymmetry": 0.59, "isotope": "17O", "quadrupole_coupling_size_MHz": 6.24, "highest_NQR_line_MHz": 1.77}, "O10": {"Vzz_1e21_V_per_m2": 10.9, "asymmetry": 0.46, "isotope": "17O", "quadrupole_coupling_size_MHz": 6.76, "highest_NQR_line_MHz": 1.95}}}, "ground_state": {"method": "r²SCAN+U", "program": "dft", "energy_above_hull_meV_per_atom": 67, "magnetic_order": "ferrimagnetic"}, "notes_on_the_results": {"notes": ["By Löwdin's projections, Mn1's d orbitals hold 4.91 electrons, and dxy + dx²−y² − (dxz + dyz)/2 − dz² is −0.09, with z along the axis of Vzz; Mn2's d orbitals hold 4.89 electrons, and dxy + dx²−y² − (dxz + dyz)/2 − dz² is −0.07, with z along the axis of Vzz. These counts move charge from anions to cations, so they compare only between sites with like neighbours, and to about 0.03 electron. A positive imbalance makes Vzz more positive, but uneven p orbitals, which aren't counted, often outweigh it.", "Where the asymmetry is near 1, Vzz's sign and axis say little."]}, "run_times": {"this_property": ["r²SCAN+U single point with electric field gradients (15 atoms, 280 k-points, spin-polarised): 64 s on 16 vCPUs (Intel Xeon).", "r²SCAN+U single point (15 atoms, 280 k-points, spin-polarised): 72 s on 16 vCPUs (Intel Xeon).", "Together these used 36 vCPU-minutes."]}}